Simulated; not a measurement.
{"formula": "La4IrSn2", "space_group": "C2/m", "property": "Mössbauer parameters", "of": {"nucleus": "193Ir"}, "method": {"name": "r²SCAN", "program": "dft", "known_error": "These runs use's own PAW data, which differ from the ground state's."}, "notes": ["Spin–orbit coupling is left out, which can move the gradients at and beside Ir and Sn. In our tests it moved some heavy elements' by next to nothing, and Bi's in Bi₂Se₃ by over half."], "structure": {"cell": {"a": 11.928, "b": 4.78, "c": 8.912, "beta": 120.32}, "sites": [["La", "4i", 0.0729, 0, 0.3451], ["La", "4i", 0.3252, 0, 0.9413], ["Ir", "2a", 0, 0, 0], ["Sn", "4i", 0.3622, 0, 0.3498]], "relaxed_in": "r²SCAN", "starting_structure": "a calculated one from the Alexandria database"}, "values": {"sites": {"Ir": {"isomer_shift_mm_per_s": 3.18, "quadrupole_splitting_mm_per_s": 7.17, "Vzz_1e21_V_per_m2": 46.1, "asymmetry": 0.22, "Vzz_axis": "towards a neighbouring La"}}}, "ground_state": {"method": "r²SCAN", "program": "dft", "energy_above_hull_meV_per_atom": 38, "magnetic_order": "none"}, "notes_on_the_results": {"notes": ["The parameters are for atoms at rest. Velocities are for the γ ray of 73 keV. The splitting has the sign of eQVzz, for the ground level's tabulated quadrupole moment Q of +751 mb (Stone, IAEA, INDC(NDS)-0833, 2021).", "By Löwdin's projections in the DFT code, Ir's d orbitals hold 8.03 electrons, and dxy + dx²−y² − (dxz + dyz)/2 − dz² is +0.08, with z along the axis of Vzz. These counts move charge from anions to cations, so they compare only between sites with like neighbours, and to about 0.03 electron. A positive imbalance makes Vzz more positive, but uneven p orbitals, which aren't counted, often outweigh it.", "The isomer shift is against Ir metal, from the density at the nucleus by a straight line that is fitted to the measured shifts of 7 sites. So few sites make the known error itself unsure, and five of them are complex ions, which we calculated in salts of our own choice."]}, "run_times": {"this_property": ["r²SCAN single point with electric field gradients (7 atoms, 1,920 k-points): 2.5 min on 16 vCPUs (Intel Xeon).", "r²SCAN single point with electric field gradients on a coarser k-mesh as a check (7 atoms, 972 k-points): 89 s on 4 vCPUs (Intel Xeon).", "r²SCAN single point (7 atoms, 450 k-points): 17 s on 16 vCPUs (AMD EPYC).", "Together these used 51 vCPU-minutes."]}}